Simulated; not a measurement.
{"formula": "H3BO3", "space_group": "P-1", "property": "Bader charges", "method": {"name": "r²SCAN+rVV10, with Bader's analysis of the density", "program": "our DFT code", "known_error": "In our tests on over 100 crystals, our DFT code's and VASP's mean charges of an element differed by 0.01 e in the median, and by about 0.3 e at most, in perchlorates, where our DFT code's match a calculation with all the electrons."}, "notes": ["A Bader charge is not an oxidation state: in a salt it's usually smaller, and in an alloy it also counts how the atoms share the space.", "Our own script averages the atoms' charges, and gives any maximum of the density on a bond between two like atoms of a non-metal or metalloid to those atoms.", "The remaining notes are on the crystal's structure and ground state.", "In a crystal of molecules, the gap in r²SCAN+rVV10 was typically 35 to 45% narrower than by G₀W₀ in our tests."], "values": {"mean_charges_e": {"H": 0.66, "B": 2.43, "O": -1.47}, "mean_basin_volumes_Å3": {"H": 1.5, "B": 1.5, "O": 17.0}}, "structure": {"cell": {"a": 6.037, "b": 6.93, "c": 6.956, "alpha": 119.68, "beta": 92.17, "gamma": 102.5}, "sites": [["H", "2i", 0.2345, 0.2669, 0.0206], ["H", "2i", 0.239, 0.0511, 0.4549], ["H", "2i", 0.2536, 0.693, 0.1641], ["H", "2i", 0.2544, 0.9111, 0.7308], ["H", "2i", 0.2573, 0.3457, 0.3848], ["H", "2i", 0.2596, 0.622, 0.8051], ["B", "2i", 0.2327, 0.3103, 0.7593], ["B", "2i", 0.2669, 0.6535, 0.4288], ["O", "2i", 0.2204, 0.1783, 0.8554], ["O", "2i", 0.2354, 0.2142, 0.5339], ["O", "2i", 0.2455, 0.5399, 0.8885], ["O", "2i", 0.2603, 0.7804, 0.3288], ["O", "2i", 0.2712, 0.7524, 0.655], ["O", "2i", 0.2658, 0.4269, 0.301]], "relaxed_in": "r²SCAN+rVV10", "starting_structure": "a calculated one from the Materials Project"}, "ground_state": {"method": "r²SCAN+rVV10", "program": "our DFT code", "energy_above_hull_meV_per_atom": 0, "magnetic_order": "none"}, "notes_on_the_results": {"notes": ["The basins leave out 6% of the cell, where the density is under 0.001 electrons per bohr³."]}, "run_times": {"this_property": ["Our DFT code, r²SCAN+rVV10 single point with Bader charges (28 atoms, 180 k-points): 17 s on 16 vCPUs (AMD EPYC)."]}}